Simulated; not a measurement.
{"formula": "LaFeP", "space_group": "P4/nmm", "property": "altermagnetism and spin splitting", "method": {"name": "r²SCAN+rVV10", "program": "dft", "known_error": "Its classing of a given order agreed with a second analysis for all 137 antiferromagnets in our tests, so it is as sure as the calculated order and structure."}, "notes": ["In the calculated order, spins are opposed in all of the Fe–Fe pairs at 2.71 Å and in none at 3.83 Å. The real crystal's pattern can be another.", "The remaining notes are on the crystal's structure and ground state.", "In square sheets of Fe in tetrahedra, r²SCAN gives moments that are too large, and often a gap. Real crystals with such sheets are mostly metals, with smaller moments or, as in FeSe and LiFeAs, no magnetic order."], "caution": "The crystal's structure or ground state is in some doubt; see the notes after the results.", "structure": {"origin_choice": 2, "cell": {"a": 3.827, "c": 8.367}, "sites": [["La", "2c", 0.25, 0.25, 0.2908], ["Fe", "2a", 0.75, 0.25, 0], ["P", "2c", 0.25, 0.25, 0.8648]], "relaxed_in": "r²SCAN+rVV10", "starting_structure": "a calculated one from the Alexandria database"}, "values": {"is_altermagnet": false, "largest_spin_moment_within_a_sphere_μB": 0.87}, "ground_state": {"method": "r²SCAN+rVV10", "program": "dft", "energy_above_hull_meV_per_atom": 318, "magnetic_order": "antiferromagnetic"}, "notes_on_the_results": {"notes": ["It isn't an altermagnet, since an inversion takes one spin's atoms to the other's, which makes the two spins' bands the same at every k-point. None of the orders that were searched is one.", "The remaining notes are on the crystal's structure and ground state.", "DFT often gives a metal weak moments that the real one lacks, so this one's may not be real."]}}